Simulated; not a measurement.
{"formula": "AgIn3As2Te2", "space_group": "P-4m2", "property": "effective masses", "method": {"name": "HSE06 with spin–orbit coupling and without phonons, as the bare bands' conductivity masses, averaged over each edge's carriers at 300 K", "program": "dft"}, "notes": ["The remaining notes are on the crystal's structure and ground state.", "r²SCAN+rVV10 puts Cu's and Ag's filled d levels too high, so such a compound's gap is typically 0.6 to 1.1 eV too narrow, and can close."], "caution": "Some of these results are doubtful; see the notes after them.", "values": {"electron_mass_mₑ": 0.046, "electron_mass_in_the_lightest_direction_mₑ": 0.044, "electron_mass_in_the_heaviest_direction_mₑ": 0.051, "electron_density_of_states_mass_mₑ": 0.04, "effective_density_of_conduction_states_at_300_K_per_cm3": 2e+17, "hole_mass_mₑ": 0.38, "hole_mass_in_the_lightest_direction_mₑ": 0.32, "hole_mass_in_the_heaviest_direction_mₑ": 0.61, "hole_density_of_states_mass_mₑ": 0.27, "effective_density_of_valence_states_at_300_K_per_cm3": 3.6e+18}, "structure": {"cell": {"a": 4.389, "c": 12.742}, "sites": [["Ag", "1a", 0, 0, 0], ["In", "1d", 0, 0, 0.5], ["In", "2f", 0.5, 0.5, 0.2669], ["As", "2g", 0, 0.5, 0.3833], ["Te", "2g", 0, 0.5, 0.8693]], "relaxed_in": "r²SCAN+rVV10", "starting_structure": "a calculated one, made by putting other elements into a structure from the Materials Project or the Crystallography Open Database and relaxing it with the learned potential PET-OMat"}, "ground_state": {"method": "r²SCAN+rVV10", "program": "dft", "energy_above_hull_meV_per_atom": 10, "magnetic_order": "none"}, "notes_on_the_results": {"notes": ["Electrons at 300 K, from the DFT code's levels in HSE06, with spin–orbit coupling. The sums are on a k-mesh of 211,680 points, which is filled where there are carriers. HSE06's levels were found at 45 distinct points, and give a gap of 0.25 eV. The electrons lie in one valley at Γ.", "Over all their valleys, the conductivity mass is 0.044 mₑ in the ab plane and 0.051 along c, with a harmonic mean of 0.046. The density-of-states mass is 0.040 mₑ, and so the complexity factor is 0.8, which is that mass over the conductivity mass's harmonic mean in all three directions, both unrounded, to the power 3/2. Among the calculated states within 0.1 eV of the edge, the next band lies at least 1.40 eV higher at the same wavevector.", "By our limits, HSE06 was made self-consistent on a thinned k-mesh here. In our tests such a mesh left light masses up to 7% off where the direct gap was under 0.8 eV.", "The least direct gap is only 0.25 eV. Light masses often go nearly as that gap, and then share HSE06's error in it. Their mean at 300 K can be well above the mass at the edge itself.", "Holes at 300 K, from the DFT code's levels in HSE06, with spin–orbit coupling. The sums are on a k-mesh of 46,656 points, which is filled where there are carriers. HSE06's levels were found at 204 distinct points, and give a gap of 0.25 eV. The holes lie in one valley at Γ.", "Over all their valleys, the conductivity mass is 0.32 mₑ in the ab plane and 0.61 along c, with a harmonic mean of 0.38. The density-of-states mass is 0.27 mₑ, and so the complexity factor is 0.6, which is that mass over the conductivity mass's harmonic mean in all three directions, both unrounded, to the power 3/2. Among the calculated states within 0.1 eV of the edge, the next band lies at least 0.12 eV lower at the same wavevector.", "These values aren't quite converged: between two k-meshes the masses differ by up to 9%, and the complexity factors by up to 12%."], "on_the_method": {"known_error": "We have no test on so narrow a gap, and in our tests on 15 crystals without moments and with gaps over 1 eV, HSE06's electron masses were typically 10% from the measured ones, while holes' are less sure."}}, "run_times": {"this_property": ["HSE06 single point with band energies, 2 runs (8 atoms, 72 k-points): 24 s (bands at 1 k-point) and 35 s (bands at 3 k-points) on 16 vCPUs (AMD EPYC).", "HSE06 single point (8 atoms, 72 k-points): 30 s on 16 vCPUs (AMD EPYC).", "r²SCAN single point with band energies, 2 runs (8 atoms, 36 k-points, bands at 33 k-points): 18 to 20 s each on 4 vCPUs (AMD EPYC).", "r²SCAN+SOC single point with band energies, 2 runs (8 atoms, 36 k-points, bands at 33 k-points): 39 to 48 s each on 16 vCPUs (AMD EPYC).", "HSE06+SOC single point with band energies, 37 runs (8 atoms, 36 k-points): from 2.4 min (bands at 1 k-point) to 7.7 min (bands at 10 k-points) on 16 vCPUs (AMD EPYC), summing to 3.0 h.", "Together these used 49 vCPU-hours."]}}